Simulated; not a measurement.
{"formula": "Ca3NiP2", "space_group": "Pnma", "property": "band gap", "method": {"name": "HSE06, without phonons or spin–orbit coupling, but for the values that name the coupling", "program": "dft", "known_error": "In our tests on eight compounds of Cr, Fe, Co or Ni without moments, HSE06's gap was always wider than the measured one, by 0.5 to 2.3 eV, about as much as it lay above plain r²SCAN's."}, "notes": ["HSE06's band edges were sought on its k-mesh, at points where the ground state's bands lie at or near their edges, and where its own levels pointed to a narrower gap. So a place that symmetry doesn't fix is usually taken from those bands, and is only rough.", "The change that spin–orbit coupling makes to the gap is from HSE06 made self-consistent with it.", "Coordinates of k are in the reciprocal axes of the conventional cell."], "caution": "The crystal's structure or ground state is in some doubt; see the notes after the results.", "structure": {"cell": {"a": 11.076, "b": 4.086, "c": 11.353}, "sites": [["Ca", "4c", 0.0597, 0.25, 0.1226], ["Ca", "4c", 0.2078, 0.25, 0.8064], ["Ca", "4c", 0.3798, 0.25, 0.0537], ["Ni", "4c", 0.1275, 0.25, 0.3621], ["P", "4c", 0.302, 0.25, 0.4843], ["P", "4c", 0.4685, 0.25, 0.8153]], "relaxed_in": "r²SCAN", "starting_structure": "a calculated one from the Alexandria database"}, "values": {"band_gap_eV": 0.44, "gap_type": "indirect", "valence_top_at": "Γ", "conduction_bottom_at": "zone-boundary point k = (0, 0.5, 0)", "least_direct_gap_eV": 0.52, "least_direct_gap_at": "near k = (0.36, 0, 0)", "band_gap_with_spin_orbit_eV": 0.44, "least_direct_gap_with_spin_orbit_eV": 0.52}, "ground_state": {"method": "r²SCAN", "program": "dft", "energy_above_hull_meV_per_atom": 34, "band_gap_eV": 0.0, "magnetic_order": "none"}, "notes_on_the_results": {"notes": ["The remaining notes are on the crystal's structure and ground state.", "The ground state's bands, in r²SCAN, touch or overlap only slightly, and that functional can close a real gap."]}, "run_times": {"this_property": ["HSE06 single point with band energies, 3 runs (24 atoms, 32 k-points): from 32 s (bands at 2 k-points) to 55 s (bands at 6 k-points) on 32 vCPUs, summing to 2.0 min.", "r²SCAN+SOC single point with band energies (24 atoms, 72 k-points, with a search for the band edges over many further k-points): 36 s on 16 vCPUs (AMD EPYC).", "HSE06 single point with band energies, 3 runs (24 atoms, 8 k-points): from 20 s to 30 s (both of those: bands at 6 k-points) on 16 vCPUs (AMD EPYC), summing to 75 s.", "HSE06 single point with band energies, 3 runs (24 atoms, 24 k-points): from 32 s (bands at 10 k-points) to 48 s (bands at 9 k-points) on 32 vCPUs, summing to 1.9 min.", "HSE06+SOC single point with band energies, 3 runs (24 atoms, 24 k-points): from 9.6 min (bands at 2 k-points) to 32 min (bands at 10 k-points) on 8 vCPUs, summing to 55 min.", "Together these used 9.9 vCPU-hours."]}}